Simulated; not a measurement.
{"formula": "K3ZnNp2O9", "space_group": "P-3m1", "property": "relaxed structure and formation energy", "method": {"name": "r²SCAN", "program": "dft", "known_error": "On compounds of Pa to Cm in our tests, with or without rVV10, it missed over 50 measured formation enthalpies by 0.07 to 0.08 eV per atom and 147 volumes by 2.2% on average."}, "notes": ["A learned potential took the relaxation's first steps, and DFT finished it. No distortion of lower symmetry was looked for, except any that an order of spins or orbitals brings, so the crystal may be unstable against one.", "The values with spin–orbit coupling rest on a further run, with no atom moved and the spins started along c. All the others leave it out. With Pa to Cm we haven't tested the coupling's effect on the formation energy against measurement, and it can differ much between functionals and between programs.", "The hull is built from a list of measured and predicted phases of these elements, in the same method. Most of those were relaxed by a learned potential and then loosely by DFT, which in a few left the potential's cell as it was.", "In our tests the cohesive energies of Th to Cm missed by up to 1 eV per atom.", "The states at the Fermi level are averaged over about 0.1 eV.", "A label such as K1 counts that element's sites, in the structure's order.", "The formation energy is relative to bcc K, hcp Zn, α-Np and O₂ molecules.", "Our list of phases has no other structure of this formula, so none was compared.", "A partly filled 5f shell has several states in r²SCAN, and a calculation can end in one that is up to 0.1 eV per atom above the lowest, with another gap and another ranking of the magnetic orders.", "The moments on neptunium are the spins alone, without the orbital moment, which opposes the spin and is usually as large or larger. The real moments on neptunium, and their order, may be quite different, or they may vanish.", "Neptunium has no stable isotope, so this crystal is radioactive.", "r²SCAN can give a metal moments that are too large, or that the real one lacks, and can choose the wrong order."], "values": {"formation_energy_eV_per_atom": -2.474, "energy_above_hull_meV_per_atom": 77, "cohesive_energy_eV_per_atom": 5.03, "band_gap_eV": 0.0, "states_at_fermi_level_per_eV_per_atom": 0.74, "unenhanced_sommerfeld_coefficient_mJ_per_K2_per_mol_of_atoms": 1.76, "density_g_per_cm3": 6.23, "volume_Å3_per_atom": 14.22, "magnetic_order": "antiferromagnetic", "kind_of_order_is_decided_in_this_method": true, "net_moment_μB_per_formula_unit": 0.0, "formation_energy_with_spin_orbit_eV_per_atom": -2.519, "band_gap_with_spin_orbit_eV": 0.0, "states_at_fermi_level_with_spin_orbit_per_eV_per_atom": 0.74, "dimensions_of_bonding": 3, "is_polar": false, "nearest_neighbours_Å": {"Np–O": 1.97, "Zn–O": 2.13, "K–O": 2.88}, "neighbours": {"K1": "12 O (6 at 2.93 and 6 at 2.94 Å) [KO₁₂ cuboctahedron]", "K2": "12 O (3 at 2.88, 6 at 2.93 and 3 at 2.99 Å) [KO₁₂ cuboctahedron]", "Zn": "6 O at 2.13 Å [ZnO₆ octahedron]", "Np": "6 O (3 at 1.97 and 3 at 2.12 Å) [NpO₆ octahedron]", "O1": "2 Np at 2.12 Å (180° apart) and 4 K (2 at 2.93 and 2 at 2.99 Å)", "O2": "1 Np at 1.97 Å, 1 Zn at 2.13 Å and 4 K (1 at 2.88, 2 at 2.93 and 1 at 2.94 Å)"}, "shortest_distances_of_other_pairs_Å": {"K–Np": 3.45, "K–Zn": 3.56}, "lowest_mixture_of_other_formulas": [{"formula": "K2NpO4", "space_group": "I4/mmm", "share_of_atoms": 0.467, "formation_energy_eV_per_atom": -2.722, "structure_is_from": "the Materials Project"}, {"formula": "K2Np2O7", "space_group": "Imma", "share_of_atoms": 0.367, "formation_energy_eV_per_atom": -2.895, "structure_is_from": "Alexandria"}, {"formula": "ZnO", "space_group": "P6_3mc", "share_of_atoms": 0.133, "formation_energy_eV_per_atom": -1.636, "structure_is_from": "the Materials Project"}, {"formula": "O2", "space_group": "C2/m", "share_of_atoms": 0.033, "formation_energy_eV_per_atom": -0.028, "structure_is_from": "the Materials Project"}], "energy_above_that_mixture_meV_per_atom": 77}, "structure": {"cell": {"a": 5.85, "c": 7.195}, "sites": [["K", "1a", 0, 0, 0], ["K", "2d", "1/3", "2/3", 0.3429], ["Zn", "1b", 0, 0, 0.5], ["Np", "2d", "1/3", "2/3", 0.823], ["O", "3e", 0.5, 0, 0], ["O", "6i", 0.1714, 0.8286, 0.6712]], "relaxed_in": "r²SCAN", "before_relaxation": {"source": "a calculated one from the Alexandria database", "space_group": "P-3m1", "cell": {"a": 5.928, "c": 7.287}, "sites": [["K", "1a", 0, 0, 0], ["K", "2d", "1/3", "2/3", 0.3437], ["Zn", "1b", 0, 0, 0.5], ["Np", "2d", "1/3", "2/3", 0.825], ["O", "3e", 0.5, 0, 0], ["O", "6i", 0.1724, 0.8276, 0.673]]}}, "notes_on_the_results": {"notes": ["Through its 6 O, Zn shares corners with 6 Np. Through its 6 O, Np shares corners with 3 Zn and 3 Np (Np–O–Np 180°). That count leaves out K.", "Any gap is under 0.05 eV. Its Fermi level lies less than 0.1 eV above a gap of about 0.4 eV, with 1 electron between them for every 15 atoms, and less than 0.1 eV below a gap of about 1.4 eV, with 1 hole between them for every 15 atoms. r²SCAN puts the filled 5f levels of neptunium too high and the empty ones too low, which can close a gap. Such salts are usually insulators, so the real crystal may well have a gap."]}, "run_times": {"relaxation_and_ground_state": ["The learned potential PET-OMat, first guess at the structure, which DFT may not use (15 atoms): 11 s on 4 vCPUs (AMD EPYC).", "r²SCAN single point, 6 runs (15 atoms): from 7 s (144 k-points, light settings) to 1.7 min (100 k-points, spin-polarised, light settings) on 4 vCPUs (AMD EPYC), summing to 3.8 min.", "r²SCAN single point, 24 runs (spin-polarised): from 5 s (15 atoms, 100 k-points, light settings) to 2.6 min (15 atoms, 525 k-points) on 16 vCPUs, summing to 17 min.", "r²SCAN relaxation (15 atoms, 240 k-points, spin-polarised, 7 steps): 39 s on 16 vCPUs (AMD EPYC).", "r²SCAN single point with band energies (15 atoms, 525 k-points, bands at 117 k-points, spin-polarised): 7.0 min on 16 vCPUs (Intel Xeon).", "r²SCAN single point with density of states (15 atoms, 100 k-points, 800-point k-mesh for the density of states, spin-polarised): 74 s on 16 vCPUs (AMD EPYC).", "r²SCAN+SOC single point with density of states (15 atoms, 100 k-points, 800-point k-mesh for the density of states): 89 s on 16 vCPUs (AMD EPYC).", "Together these used 7.5 vCPU-hours."]}}